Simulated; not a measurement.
{"material": "P6₃/m Ti₃Se₄(10-10) on P-31c Ti₆O(10-10)", "family": "joints between two conductors", "design": {"substrate": "Ti6O", "film": "Ti3Se4", "fit": 1}, "method": "One abrupt interface between two stoichiometric slabs in vacuum, at 0 K, with the film strained to the substrate. Indices are on the axes of each space group's standard setting. Each crystal was relaxed beforehand in r²SCAN+rVV10 in VASP. The learned potential PET-MAD ranked its faces and endings, and with D3 chose the arrangement, and but for magnetic metals and some other magnets set the film's thinning and inner displacements and each slab's far face, which DFT holds as they are. r²SCAN+rVV10 in our DFT code (PAW, 480 eV, dipole correction) relaxed up to 6 Å on each side of the interface, and the same atoms of each slab alone, for up to three pairs of endings. The values are those of the pair with the highest work of separation less the cost of its two cuts, which is the potential's less what the bare slabs gain in DFT.", "check_against_measurements": {"summary": "The works were compared with published values for 30 pairs. The 6 pairs of solid elements, whose values rest on estimated surface energies, were 0.27 J/m² off (root mean square), but the 24 of a metal on a carbide, nitride or boride, mostly measured as liquid drops and then raised by 28% (the median by which the solid metals' calculated surface energies exceed their liquids' measured surface tensions), were 1.3 J/m² too high on average, and their differences hardly beat predicting none (1.15 against 1.26 J/m²). The work functions of 41 faces, nearly all of elements, were 0.31 eV off, and 0.11 eV too low on average. Works between other compounds, and the distance, are unchecked. About a fifth of the library was added after this comparison: most of its magnets, ordered alloys and semimetals, every crystal of over 24 atoms, and those with Pr, Nd or a noble gas.", "properties": {"work of separation": {"bar": "missed, with an error in a change of 1.18 J/m², against a bar of 0.45 and 1.44 for predicting no change", "least_change_taken_as_resolved": "1.45 J/m²"}, "contact potential": {"bar": "missed, with an error in a change of 0.41 eV, against a bar of 0.30 and 0.82 for predicting no change", "least_change_taken_as_resolved": "0.45 eV"}}}, "warnings": ["Nothing tests how far the two crystals would react in time, or whether this interface could be grown. Other faces, endings or oxygen contents can give very different values."], "caution": "Some of these results are doubtful; see the notes after them.", "substrate": {"formula": "Ti6O", "space_group": "P-31c", "lattice_lengths_A": [5.097, 5.097, 9.437], "face": "(10-10)", "cells_in_the_ending": 1, "outer_planes_before_relaxing": "Ti₂, Ti₄O at 1.5 Å, Ti₄O at 3.0 Å (the cut goes through a plane of Ti₄, and leaves it partly filled, with Ti₂)", "on_the_relaxed_bare_face": "each element's outermost atom lies at a depth of 0.0 Å for Ti and 1.3 Å for O", "bare_work_function_eV": 3.3}, "film": {"formula": "Ti3Se4", "space_group": "P6_3/m", "lattice_lengths_A": [9.857, 9.857, 3.568], "face": "(10-10)", "cells_in_the_ending": 1, "outer_planes_before_relaxing": "Ti, Se at 0.7 Å, Se at 1.5 Å, Ti at 2.2 Å", "on_the_relaxed_bare_face": "each element's outermost atom lies at a depth of 0.0 Å for Ti and 0.1 Å for Se", "note": "The lattice lengths are the unstrained crystal's, and the bare levels the strained film's.", "bare_work_function_eV": 4.09}, "fit": "3 cells of Ti₃Se₄(10-10) on 2 of Ti₆O(10-10), with [1-210] along [0001], in 96.2 Å² and 168 atoms; the film is strained by −4.3% and −4.8% in the plane and +3.1% along its normal", "values": {"work_of_separation_J_per_m2": 2.6, "shortest_distance_across_A": 2.13, "contact_potential_eV": 0.79}, "standard_errors": {"work_of_separation_J_per_m2": 0.15, "contact_potential_eV": 0.03, "shortest_distance_across_A": 0.14}, "definitions": {"work_of_separation_J_per_m2": "The energy to part the interface into two relaxed slabs, with the film still strained.", "shortest_distance_across_A": "The shortest distance between an atom of the substrate and one of the film.", "contact_potential_eV": "The film's work function less the substrate's, on the bare faces that join.", "standard_errors": "Rough allowances for tied endings, a field in a slab, charge in r²SCAN's bands or a semimetal's gap on the k-mesh. They aren't statistical, and leave out the method's own error."}, "search": ["the learned potential PET-MAD, with D3's dispersion, relaxed 96 placings of 9 pairs of endings, and has a work of separation of 2.86 J/m² for this one", "Ti₆O ends, before relaxing and in one cell of its face, in Ti₂, Ti₄O at 1.5 Å, Ti₄O at 3.0 Å (the cut goes through a plane of Ti₄, and leaves it partly filled, with Ti₂)", "Ti₃Se₄ ends, before relaxing and in one cell of its face, in Ti, Se at 0.7 Å, Se at 1.5 Å, Ti at 2.2 Å"], "other_endings": ["in the same DFT with Ti₆O ending in Ti₄O, Ti₄O at 1.5 Å, Ti₄ at 2.9 Å, which ranks 0.12 J/m² behind: contact potential +0.85 eV and work of separation 2.31 J/m², with a bare work function of 3.24 eV for Ti₆O and Se–Ti nearest across (its joined cell's furthest atom, of Ti, moved 1.62 Å; less sure, for a rearranged joined cell and a rearranged bare slab)", "in the same DFT with Ti₆O ending in Ti₄, Ti₄O at 1.5 Å, Ti₄O at 3.0 Å, which ranks 0.31 J/m² behind: contact potential +0.84 eV and work of separation 2.12 J/m², with a bare work function of 3.25 eV for Ti₆O and Ti–Ti nearest across (its joined cell's furthest atom, of Se, moved 1.05 Å; less sure, for a rearranged bare slab)", "another pair of endings ties with the first, in this ranking or in the potential's alone, so its values could have come first"], "bonding": "shortest distance across 2.13 Å (Ti–O, the film's atom first); contacts within 1.17 times their covalent radii and 0.7 Å of both atoms' shortest: Ti–O 2.1 per nm² at 2.13–2.19 Å, Se–Ti 14.6 per nm² at 2.44–2.96 Å, Ti–Ti 6.2 per nm² at 2.55–3.15 Å", "structure": {"cell_A": [[0.0, 9.437, 0.0], [-10.194, 0.0, 0.0], [0.0, 0.0, 43.2]], "symbols": "Ti Ti Ti Ti O Ti Ti Ti Ti O Ti Ti Ti Ti Ti Ti Ti Ti O Ti Ti Ti Ti O Ti Ti Ti Ti Ti Ti Ti Ti O Ti Ti Ti Ti O Ti Ti Ti Ti Ti Ti Ti Ti O Ti Ti Ti Ti O Ti Ti Ti Ti Ti Ti Ti Ti O Ti Ti Ti Ti O Ti Ti Ti Ti Ti Ti Ti Ti O Ti Ti Ti Ti O Ti Ti Ti Ti Se Se Se Ti Ti Ti Ti Se Se Se Ti Se Se Ti Se Se Se Ti Ti Ti Ti Se Se Se Ti Se Se Ti Se Se Se Ti Ti Ti Ti Se Se Se Ti Se Se Ti Se Se Se Ti Ti Ti Ti Se Se Se Ti Se Se Ti Se Se Se Ti Ti Ti Ti Se Se Se Ti Se Se Ti Se Se Se Ti Ti Ti Ti Se Se Se Ti Se Se Ti", "substrate_atoms": 84, "positions_from_the_learned_potential_A": [[-1.62, 3.78, 7.03], [-3.43, 5.8, 7.04], [-0.79, 5.94, 8.41], [-4.09, 8.3, 8.4], [-2.49, 7.06, 8.27], [-4.27, 3.54, 8.36], [-1.05, 1.26, 8.38], [-3.35, 5.85, 9.79], [-1.65, 8.32, 9.69], [-5.12, 2.33, 9.79], [-1.68, 3.59, 9.82], [-3.42, 1.13, 9.83], [-4.28, 3.58, 11.24], [-0.84, 1.12, 11.24], [-0.84, 5.87, 11.29], [-4.2, 8.28, 11.27], [-3.42, 5.84, 12.72], [-1.68, 8.31, 12.72], [-0.0, 7.08, 12.73], [-1.71, 3.6, 12.74], [-3.38, 1.12, 12.74], [-0.83, 5.84, 14.19], [-4.26, 8.31, 14.19], [-2.55, 2.36, 14.2], [-4.23, 3.6, 14.21], [-0.87, 1.12, 14.21], [-1.61, 3.6, 15.55], [-3.39, 1.16, 15.67], [-3.37, 5.83, 15.67], [-1.7, 8.3, 15.72], [-0.84, 5.83, 17.08], [-4.19, 8.24, 17.14], [-2.47, 7.06, 17.2], [-4.38, 3.55, 17.14], [-0.86, 1.09, 17.14], [-3.49, 5.83, 18.42], [-1.56, 8.27, 18.69], [-5.14, 2.35, 18.7], [-1.94, 3.43, 18.11], [-3.51, 1.05, 18.5], [-1.24, 1.29, 20.02], [-4.12, 8.48, 20.08], [-6.71, 3.78, 7.03], [-8.52, 5.8, 7.04], [-5.89, 5.94, 8.41], [-9.19, 8.3, 8.4], [-7.59, 7.06, 8.27], [-9.36, 3.54, 8.36], [-6.15, 1.26, 8.38], [-8.45, 5.85, 9.79], [-6.74, 8.32, 9.69], [-0.02, 2.33, 9.79], [-6.78, 3.59, 9.82], [-8.52, 1.13, 9.83], [-9.38, 3.58, 11.24], [-5.94, 1.12, 11.24], [-5.94, 5.87, 11.29], [-9.3, 8.28, 11.27], [-8.51, 5.84, 12.72], [-6.78, 8.31, 12.72], [-5.1, 7.08, 12.73], [-6.81, 3.6, 12.74], [-8.48, 1.12, 12.74], [-5.93, 5.84, 14.19], [-9.36, 8.31, 14.19], [-7.65, 2.36, 14.2], [-9.33, 3.6, 14.21], [-5.97, 1.12, 14.21], [-6.78, 3.58, 15.61], [-8.5, 1.16, 15.7], [-8.5, 5.84, 15.79], [-6.83, 8.28, 15.71], [-5.97, 5.86, 17.07], [-9.29, 8.34, 17.18], [-7.64, 7.05, 17.3], [-9.42, 3.62, 17.27], [-5.99, 1.07, 17.18], [-8.72, 5.99, 18.77], [-6.75, 8.32, 18.68], [-0.22, 2.4, 18.65], [-6.83, 3.5, 18.33], [-8.63, 1.24, 18.63], [-6.26, 1.29, 20.06], [-9.02, 8.57, 20.46], [-0.45, 1.79, 36.17], [-2.15, 4.73, 36.15], [-2.15, 8.2, 35.66], [-0.45, 6.42, 35.31], [-2.15, 1.06, 34.52], [-0.45, 3.64, 34.48], [-2.15, 7.62, 33.12], [-0.45, 5.78, 32.94], [-0.45, 0.04, 32.88], [-2.15, 2.89, 32.77], [-2.15, 0.84, 31.12], [-2.15, 7.79, 30.51], [-0.45, 1.8, 29.53], [-0.45, 8.75, 28.93], [-0.45, 6.63, 27.4], [-2.15, 0.02, 27.14], [-2.14, 3.66, 26.88], [-0.45, 1.87, 26.85], [-2.13, 5.94, 25.68], [-0.46, 8.35, 25.53], [-2.12, 2.98, 24.45], [-0.46, 1.18, 24.38], [-0.37, 4.8, 24.08], [-2.14, 7.65, 23.77], [-2.01, 5.44, 22.33], [-1.98, 2.98, 21.76], [-0.54, 6.58, 20.49], [-0.21, 3.98, 20.06], [-3.85, 1.79, 36.17], [-5.55, 4.73, 36.15], [-5.55, 8.2, 35.66], [-3.85, 6.42, 35.31], [-5.55, 1.06, 34.52], [-3.85, 3.64, 34.48], [-5.54, 7.62, 33.12], [-3.85, 5.78, 32.94], [-3.85, 0.04, 32.88], [-5.55, 2.89, 32.77], [-5.54, 0.84, 31.12], [-5.54, 7.79, 30.51], [-3.85, 1.8, 29.53], [-3.85, 8.75, 28.93], [-3.85, 6.63, 27.4], [-5.54, 0.02, 27.14], [-5.54, 3.66, 26.88], [-3.84, 1.87, 26.85], [-5.55, 5.93, 25.68], [-3.83, 8.34, 25.52], [-5.55, 2.98, 24.47], [-3.83, 1.2, 24.38], [-3.83, 4.81, 24.09], [-5.55, 7.67, 23.79], [-5.67, 5.47, 22.42], [-5.61, 2.95, 21.86], [-3.9, 6.03, 20.81], [-3.85, 3.44, 20.05], [-7.24, 1.79, 36.17], [-8.94, 4.73, 36.15], [-8.94, 8.2, 35.66], [-7.25, 6.42, 35.31], [-8.94, 1.06, 34.52], [-7.24, 3.64, 34.48], [-8.94, 7.62, 33.12], [-7.24, 5.78, 32.94], [-7.24, 0.04, 32.88], [-8.94, 2.89, 32.77], [-8.94, 0.84, 31.12], [-8.94, 7.79, 30.51], [-7.24, 1.8, 29.53], [-7.24, 8.75, 28.93], [-7.24, 6.63, 27.4], [-8.94, 0.02, 27.14], [-8.94, 3.66, 26.88], [-7.24, 1.87, 26.85], [-8.94, 5.98, 25.68], [-7.24, 8.35, 25.53], [-8.94, 2.92, 24.52], [-7.23, 1.18, 24.39], [-7.34, 4.8, 24.09], [-8.95, 7.77, 23.77], [-9.0, 5.74, 22.22], [-8.87, 1.57, 21.24], [-7.16, 6.69, 20.73], [-7.71, 3.96, 20.71]], "relaxed_positions_A": [[-1.62, 3.78, 7.03], [-3.43, 5.8, 7.04], [-0.79, 5.94, 8.41], [-4.09, 8.3, 8.4], [-2.49, 7.06, 8.27], [-4.27, 3.54, 8.36], [-1.05, 1.26, 8.38], [-3.35, 5.85, 9.79], [-1.65, 8.32, 9.69], [-5.12, 2.33, 9.79], [-1.68, 3.59, 9.82], [-3.42, 1.13, 9.83], [-4.28, 3.58, 11.24], [-0.84, 1.12, 11.24], [-0.84, 5.87, 11.29], [-4.2, 8.28, 11.27], [-3.42, 5.84, 12.72], [-1.68, 8.31, 12.72], [0.0, 7.08, 12.73], [-1.71, 3.6, 12.74], [-3.38, 1.12, 12.74], [-0.83, 5.84, 14.19], [-4.26, 8.31, 14.19], [-2.55, 2.36, 14.2], [-4.23, 3.6, 14.21], [-0.87, 1.12, 14.21], [-1.64, 3.62, 15.55], [-3.4, 1.15, 15.65], [-3.4, 5.81, 15.7], [-1.72, 8.31, 15.69], [-0.85, 5.82, 17.12], [-4.2, 8.25, 17.13], [-2.48, 7.07, 17.15], [-4.41, 3.54, 17.13], [-0.88, 1.08, 17.14], [-3.42, 5.84, 18.45], [-1.61, 8.24, 18.66], [-5.18, 2.33, 18.67], [-1.99, 3.39, 18.11], [-3.54, 1.05, 18.49], [-1.29, 1.33, 20.02], [-4.21, 8.42, 19.97], [-6.71, 3.78, 7.03], [-8.52, 5.8, 7.04], [-5.89, 5.94, 8.41], [-9.19, 8.3, 8.4], [-7.59, 7.06, 8.27], [-9.36, 3.54, 8.36], [-6.15, 1.26, 8.38], [-8.45, 5.85, 9.79], [-6.74, 8.32, 9.69], [-0.02, 2.33, 9.79], [-6.78, 3.59, 9.82], [-8.52, 1.13, 9.83], [-9.38, 3.58, 11.24], [-5.94, 1.12, 11.24], [-5.94, 5.87, 11.29], [-9.3, 8.28, 11.27], [-8.51, 5.84, 12.72], [-6.78, 8.31, 12.72], [-5.1, 7.08, 12.73], [-6.81, 3.6, 12.74], [-8.48, 1.12, 12.74], [-5.93, 5.84, 14.19], [-9.36, 8.31, 14.19], [-7.65, 2.36, 14.2], [-9.33, 3.6, 14.21], [-5.97, 1.12, 14.21], [-6.78, 3.6, 15.61], [-8.49, 1.15, 15.69], [-8.52, 5.82, 15.81], [-6.83, 8.27, 15.69], [-5.98, 5.85, 17.16], [-9.31, 8.35, 17.14], [-7.65, 7.06, 17.28], [-9.45, 3.63, 17.28], [-6.02, 1.06, 17.16], [-8.77, 6.04, 18.78], [-6.82, 8.36, 18.65], [-0.26, 2.41, 18.64], [-6.88, 3.44, 18.29], [-8.66, 1.27, 18.69], [-6.26, 1.28, 20.04], [-9.02, 8.63, 20.51], [-0.44, 1.81, 36.22], [-2.14, 4.76, 36.2], [-2.14, 8.22, 35.71], [-0.44, 6.44, 35.36], [-2.14, 1.08, 34.57], [-0.44, 3.67, 34.52], [-2.14, 7.64, 33.16], [-0.44, 5.8, 32.99], [-0.44, 0.07, 32.93], [-2.14, 2.92, 32.81], [-2.14, 0.86, 31.17], [-2.14, 7.81, 30.56], [-0.44, 1.83, 29.58], [-0.44, 8.77, 28.97], [-0.44, 6.65, 27.45], [-2.14, 0.05, 27.18], [-2.14, 3.68, 26.93], [-0.44, 1.89, 26.9], [-2.12, 5.96, 25.7], [-0.46, 8.4, 25.59], [-2.11, 3.04, 24.46], [-0.45, 1.22, 24.43], [-0.36, 4.85, 24.12], [-2.12, 7.69, 23.81], [-1.97, 5.48, 22.36], [-2.0, 3.01, 21.76], [-0.53, 6.63, 20.5], [-0.23, 4.02, 20.03], [-3.84, 1.81, 36.22], [-5.54, 4.76, 36.2], [-5.54, 8.22, 35.71], [-3.84, 6.44, 35.36], [-5.54, 1.08, 34.57], [-3.84, 3.67, 34.52], [-5.54, 7.64, 33.16], [-3.84, 5.8, 32.99], [-3.84, 0.07, 32.93], [-5.54, 2.92, 32.81], [-5.54, 0.86, 31.17], [-5.54, 7.81, 30.56], [-3.84, 1.83, 29.58], [-3.84, 8.77, 28.97], [-3.84, 6.65, 27.45], [-5.54, 0.05, 27.18], [-5.54, 3.68, 26.93], [-3.84, 1.89, 26.9], [-5.55, 5.96, 25.71], [-3.82, 8.39, 25.57], [-5.56, 3.03, 24.48], [-3.83, 1.25, 24.41], [-3.83, 4.86, 24.11], [-5.55, 7.72, 23.84], [-5.72, 5.54, 22.43], [-5.65, 3.02, 21.83], [-3.88, 6.03, 20.84], [-3.86, 3.42, 20.04], [-7.24, 1.81, 36.22], [-8.94, 4.76, 36.2], [-8.94, 8.22, 35.71], [-7.24, 6.44, 35.36], [-8.94, 1.08, 34.57], [-7.24, 3.67, 34.52], [-8.94, 7.64, 33.16], [-7.24, 5.8, 32.99], [-7.24, 0.07, 32.93], [-8.94, 2.92, 32.81], [-8.94, 0.86, 31.17], [-8.94, 7.81, 30.56], [-7.24, 1.83, 29.58], [-7.24, 8.77, 28.97], [-7.24, 6.65, 27.45], [-8.94, 0.05, 27.18], [-8.93, 3.68, 26.93], [-7.24, 1.89, 26.9], [-8.94, 5.99, 25.73], [-7.23, 8.4, 25.6], [-8.94, 2.98, 24.53], [-7.23, 1.22, 24.43], [-7.33, 4.86, 24.16], [-8.95, 7.79, 23.84], [-8.96, 5.77, 22.25], [-8.94, 1.67, 21.25], [-7.16, 6.74, 20.7], [-7.71, 4.01, 20.64]], "largest_force_eV_per_A": 0.053}, "notes_on_the_results": {"warnings": ["The joined cell has rearranged, moving an atom of Se in Ti₃Se₄ by 1.5 Å, and another search could end elsewhere.", "Alone, the slab of Ti₃Se₄ has rearranged, moving an atom of Ti by 2.4 Å. Its bare levels are that slab's, and the work is measured against it."]}, "run_times": ["structure search with the learned potential PET-MAD and D3 (168 atoms): 704 s on 16 vCPUs (AMD EPYC).", "r²SCAN+rVV10 relaxation of a slab in our DFT code, 7 runs (84 to 168 atoms): 136 to 1,110 s each on 16 vCPUs (AMD EPYC, Intel Xeon).", "r²SCAN+rVV10 single point of a slab in our DFT code, 3 runs (168 atoms): 257 to 531 s each on 60 vCPUs (AMD EPYC, Intel Xeon).", "r²SCAN+rVV10 single point of a slab in our DFT code, 4 runs (84 atoms): 130 to 223 s each on 16 vCPUs (AMD EPYC, Intel Xeon)."]}